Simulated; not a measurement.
{"material": "amorphous Al₀.₈Sc₀.₂O₁.₅ on GaAs", "family": "amorphous insulators on silicon, germanium and other cubic channels", "design": {"channel": "GaAs", "host": "Al", "guest": "Sc", "share": 0.2, "nitrogen": 0}, "what": "one cell of amorphous Al₀.₈Sc₀.₂O₁.₅", "formula": "Al40Sc10O75", "method": "Quenched from the melt with the learned potential PET-MAD, which also gave the vibrations, and relaxed with its cell in r²SCAN (our DFT code). The gap with vibrations is from one snapshot, so its difference from the gap at rest is noisy. A gap is at Γ. It passes over one filled level for every 20 anions, and up to as many empty ones that are spread over fewer than ten atoms. Our DFT code is version 0.2.0, and VASP is version 6.6.1, in our patched build r10. PET-MAD gives forces in two ways, as the gradient of its energy and by a quicker direct prediction, which needn't agree with it. This cell was quenched with the gradient, and the glasses in the method's own check against measurements with the direct forces. The optical permittivity is from r²SCAN in VASP.", "check_against_measurements": {"summary": "This method failed its check, against internal photoemission from one group on 12 channels and photoemission from seven groups on silicon. Between channels, a change in the insulator's conduction edge over the channel's valence edge was 0.68 eV off (root mean square), where 0.5 was allowed and predicting no change gives 0.70. A change of insulator was 0.69 eV off for electrons, against 0.64, and 0.87 for holes, against 0.92. Without silica, both were about twice as far off as predicting no change. Against internal photoemission, the conduction edges of insulators other than silica lay 0.5 eV too low on silicon, on average, and 0.5 eV too high on germanium. Barriers for holes were 0.7 eV too high on average, and Al₂O₃'s and HfO₂'s on silicon 0.9 to 2.3 eV too high. Nine of the alloy channels weren't compared, SiGe among them. The channel's gap, which the barrier for electrons subtracts, is unchecked, as are the density, the permittivity and the bonds.", "properties": {}}, "caveats": ["By our own rule, a cell is partly crystallised if its cations' strongest Bragg peak is over half a perfect crystal's. Glassy ones have 0.15 to 0.4 of it, and some lie between.", "The hybrid's gaps of these glasses can miss those of real films by about 2 eV either way. Silica's is 9.9 eV against a measured 8.9 (Afanas'ev and Stesmans, 2000)."], "quench_ps": 13.8, "partly_crystallised": false, "density_g_cm3": 3.132, "optical_permittivity_zz": 2.992, "gap_ev": {"r2scan": 4.621, "hse06": 5.767, "dielectric_dependent_pbe0": 7.362, "dielectric_dependent_pbe0_with_vibrations": 7.096}, "cations": {"Al": {"anions_around": 4.4, "median_bond_angstrom": 1.79}, "Sc": {"anions_around": 5.8, "median_bond_angstrom": 2.137}}, "largest_force_left_ev_angstrom": 0.035, "structure_from_learned_potential": {"lattice_angstrom": [[11.312, 0.0, 0.0], [0.0, 11.312, 0.0], [0.0, 0.0, 11.312]], "sites_fractional": [["O", 0.8242, 0.7059, 0.3281], ["O", 0.2794, 0.9739, 0.2269], ["Sc", 0.1043, 0.7008, 0.067], ["O", 0.8828, 0.34, 0.2525], ["Al", 0.5766, 0.9124, 0.2971], ["O", 0.0039, 0.2496, 0.4056], ["O", 0.9547, 0.1075, 0.8139], ["Al", 0.0908, 0.1713, 0.5073], ["Al", 0.9101, 0.1389, 0.6674], ["O", 0.4455, 0.6642, 0.9726], ["O", 0.2185, 0.1425, 0.9087], ["O", 0.14, 0.3199, 0.2119], ["Al", 0.8902, 0.3273, 0.9652], ["Al", 0.1226, 0.7418, 0.4812], ["O", 0.5302, 0.4539, 0.4563], ["Al", 0.6874, 0.5026, 0.4855], ["O", 0.4325, 0.1088, 0.3943], ["Sc", 0.1636, 0.5164, 0.279], ["O", 0.609, 0.9271, 0.984], ["Al", 0.6182, 0.1421, 0.7296], ["O", 0.7529, 0.5174, 0.1141], ["O", 0.2433, 0.8053, 0.417], ["O", 0.5722, 0.3284, 0.2132], ["Al", 0.3434, 0.7428, 0.889], ["O", 0.5409, 0.0363, 0.2052], ["O", 0.6604, 0.9951, 0.399], ["Al", 0.5669, 0.742, 0.6054], ["O", 0.8092, 0.8859, 0.5407], ["O", 0.7035, 0.4621, 0.6422], ["O", 0.3578, 0.2045, 0.1858], ["O", 0.6576, 0.4725, 0.899], ["Al", 0.6869, 0.9919, 0.5544], ["Al", 0.7216, 0.867, 0.0705], ["O", 0.5322, 0.2187, 0.9938], ["O", 0.8549, 0.4666, 0.481], ["O", 0.3578, 0.5979, 0.4873], ["Al", 0.9655, 0.7517, 0.2863], ["Al", 0.663, 0.2923, 0.9127], ["O", 0.881, 0.6819, 0.5964], ["O", 0.9988, 0.821, 0.4238], ["Al", 0.7782, 0.5633, 0.9661], ["O", 0.4451, 0.8424, 0.8292], ["Al", 0.9625, 0.5521, 0.555], ["Sc", 0.6006, 0.1547, 0.3415], ["O", 0.7358, 0.8421, 0.8083], ["O", 0.6709, 0.8295, 0.2102], ["Al", 0.0025, 0.2414, 0.2444], ["O", 0.9242, 0.4776, 0.9702], ["Al", 0.3611, 0.7115, 0.3764], ["O", 0.5831, 0.1247, 0.5778], ["Al", 0.369, 0.4365, 0.4939], ["O", 0.3663, 0.4021, 0.0528], ["Al", 0.8399, 0.7461, 0.7444], ["Al", 0.7479, 0.3802, 0.1879], ["O", 0.3031, 0.3898, 0.3593], ["O", 0.7197, 0.7129, 0.0218], ["O", 0.8685, 0.2682, 0.593], ["O", 0.3868, 0.0191, 0.0121], ["O", 0.7003, 0.4892, 0.3221], ["O", 0.055, 0.6771, 0.8985], ["O", 0.4729, 0.0706, 0.7922], ["Al", 0.4598, 0.2924, 0.1048], ["Al", 0.4405, 0.3452, 0.712], ["O", 0.5775, 0.2925, 0.7669], ["O", 0.083, 0.9934, 0.9961], ["O", 0.2613, 0.6789, 0.773], ["Al", 0.392, 0.0516, 0.1631], ["Sc", 0.8107, 0.9919, 0.854], ["O", 0.4124, 0.7586, 0.6203], ["O", 0.679, 0.1205, 0.8759], ["O", 0.0425, 0.6294, 0.2318], ["Sc", 0.1233, 0.8106, 0.7895], ["Sc", 0.1839, 0.3733, 0.0139], ["O", 0.9995, 0.0515, 0.567], ["Al", 0.2413, 0.9748, 0.9628], ["Al", 0.7991, 0.7455, 0.4751], ["Al", 0.5494, 0.455, 0.3046], ["O", 0.2078, 0.1431, 0.4071], ["O", 0.4607, 0.8311, 0.3579], ["O", 0.8427, 0.9566, 0.0328], ["O", 0.5773, 0.8982, 0.6202], ["Sc", 0.3005, 0.9744, 0.391], ["O", 0.8452, 0.6182, 0.8296], ["O", 0.9466, 0.8662, 0.7448], ["Al", 0.8618, 0.3142, 0.4275], ["Al", 0.978, 0.9777, 0.1124], ["O", 0.3462, 0.039, 0.6172], ["Al", 0.3402, 0.6105, 0.6522], ["Al", 0.1887, 0.3583, 0.7157], ["O", 0.6597, 0.6697, 0.4979], ["O", 0.1094, 0.813, 0.6153], ["O", 0.5169, 0.5777, 0.2174], ["Sc", 0.3789, 0.5728, 0.1045], ["O", 0.0011, 0.8329, 0.1604], ["O", 0.3173, 0.2725, 0.7682], ["O", 0.0869, 0.5904, 0.4698], ["O", 0.1165, 0.243, 0.6416], ["O", 0.2431, 0.9557, 0.8015], ["O", 0.295, 0.6337, 0.2561], ["O", 0.2337, 0.8101, 0.9819], ["O", 0.2625, 0.4633, 0.6244], ["Al", 0.0649, 0.131, 0.9197], ["Al", 0.2581, 0.2516, 0.3005], ["Al", 0.8359, 0.387, 0.6871], ["O", 0.9698, 0.4783, 0.6937], ["Al", 0.9706, 0.895, 0.579], ["O", 0.7657, 0.068, 0.6775], ["O", 0.6154, 0.6709, 0.736], ["O", 0.7225, 0.2567, 0.3959], ["O", 0.8158, 0.3156, 0.8257], ["O", 0.7599, 0.2964, 0.0465], ["O", 0.024, 0.2577, 0.9991], ["O", 0.4133, 0.2963, 0.5647], ["Al", 0.4338, 0.1459, 0.5413], ["Al", 0.4295, 0.9135, 0.6907], ["O", 0.9852, 0.0983, 0.2012], ["O", 0.1878, 0.5375, 0.0808], ["Al", 0.6117, 0.5174, 0.7565], ["Al", 0.5323, 0.0614, 0.9452], ["Al", 0.3074, 0.1096, 0.7763], ["Al", 0.0009, 0.5368, 0.8452], ["Sc", 0.6908, 0.6456, 0.212], ["Sc", 0.5929, 0.768, 0.8911], ["O", 0.132, 0.4276, 0.848], ["O", 0.46, 0.5013, 0.7144]]}, "structure_after_r2scan": {"lattice_angstrom": [[11.521, -0.114, 0.019], [-0.114, 11.052, -0.148], [0.019, -0.148, 11.366]], "sites_fractional": [["O", 0.8284, 0.705, 0.3251], ["O", 0.2838, 0.955, 0.2278], ["Sc", 0.1059, 0.6993, 0.0664], ["O", 0.8831, 0.3262, 0.2588], ["Al", 0.5772, 0.9181, 0.3019], ["O", 0.0065, 0.2385, 0.4044], ["O", 0.958, 0.1124, 0.8122], ["Al", 0.0926, 0.1633, 0.506], ["Al", 0.9134, 0.135, 0.6664], ["O", 0.4387, 0.6651, 0.9685], ["O", 0.216, 0.1521, 0.9192], ["O", 0.1382, 0.3177, 0.2144], ["Al", 0.8898, 0.3275, 0.9577], ["Al", 0.1224, 0.7399, 0.4808], ["O", 0.5321, 0.4417, 0.4451], ["Al", 0.6908, 0.4385, 0.4717], ["O", 0.4321, 0.1121, 0.4007], ["Sc", 0.1693, 0.5134, 0.2822], ["O", 0.5988, 0.9289, 0.9914], ["Al", 0.6187, 0.1472, 0.7343], ["O", 0.7887, 0.5414, 0.117], ["O", 0.2501, 0.7989, 0.4301], ["O", 0.5429, 0.3129, 0.2256], ["Al", 0.3397, 0.7474, 0.8888], ["O", 0.5352, 0.0396, 0.211], ["O", 0.66, 0.0111, 0.3995], ["Al", 0.571, 0.7425, 0.6001], ["O", 0.807, 0.8897, 0.5314], ["O", 0.705, 0.448, 0.6355], ["O", 0.3424, 0.1924, 0.1842], ["O", 0.6629, 0.4812, 0.8992], ["Al", 0.6884, 0.9973, 0.5531], ["Al", 0.7147, 0.8747, 0.0704], ["O", 0.5316, 0.2236, 0.9984], ["O", 0.8571, 0.4608, 0.4732], ["O", 0.3683, 0.5934, 0.4904], ["Al", 0.9678, 0.7511, 0.285], ["Al", 0.6588, 0.301, 0.9186], ["O", 0.8719, 0.6843, 0.5886], ["O", 0.0075, 0.8232, 0.4206], ["Al", 0.7851, 0.5737, 0.9638], ["O", 0.445, 0.8452, 0.8299], ["Al", 0.9572, 0.554, 0.5502], ["Sc", 0.5902, 0.1697, 0.3449], ["O", 0.7289, 0.8487, 0.8151], ["O", 0.6729, 0.8384, 0.2129], ["Al", 0.0056, 0.2345, 0.2443], ["O", 0.9267, 0.48, 0.9615], ["Al", 0.3676, 0.709, 0.3849], ["O", 0.5837, 0.1295, 0.5845], ["Al", 0.3743, 0.431, 0.4938], ["O", 0.3591, 0.3964, 0.0547], ["Al", 0.8216, 0.7461, 0.739], ["Al", 0.7781, 0.4019, 0.1839], ["O", 0.296, 0.3835, 0.3668], ["O", 0.7104, 0.7174, 0.0202], ["O", 0.8793, 0.265, 0.5917], ["O", 0.3835, 0.021, 0.0115], ["O", 0.7008, 0.479, 0.3061], ["O", 0.0587, 0.6797, 0.8967], ["O", 0.4713, 0.0738, 0.7952], ["Al", 0.4452, 0.2839, 0.1086], ["Al", 0.4386, 0.3519, 0.7196], ["O", 0.5736, 0.3004, 0.7746], ["O", 0.0774, 0.9889, 0.989], ["O", 0.2605, 0.6847, 0.7694], ["Al", 0.39, 0.0406, 0.1644], ["Sc", 0.8113, 0.9972, 0.8513], ["O", 0.4209, 0.7588, 0.6237], ["O", 0.6755, 0.1236, 0.8785], ["O", 0.0557, 0.6327, 0.2369], ["Sc", 0.1176, 0.8139, 0.7886], ["Sc", 0.1824, 0.3701, 0.0084], ["O", 0.9998, 0.0458, 0.5673], ["Al", 0.237, 0.9785, 0.9672], ["Al", 0.7872, 0.7423, 0.469], ["Al", 0.5489, 0.455, 0.2942], ["O", 0.2055, 0.1326, 0.4042], ["O", 0.461, 0.8361, 0.3616], ["O", 0.8369, 0.9619, 0.0299], ["O", 0.5824, 0.9029, 0.6234], ["Sc", 0.3035, 0.9691, 0.392], ["O", 0.8486, 0.6258, 0.8292], ["O", 0.9335, 0.8681, 0.7407], ["Al", 0.8701, 0.3042, 0.4299], ["Al", 0.9726, 0.9708, 0.1041], ["O", 0.35, 0.0347, 0.6209], ["Al", 0.3452, 0.6132, 0.6539], ["Al", 0.1926, 0.3587, 0.7148], ["O", 0.6463, 0.686, 0.4789], ["O", 0.098, 0.8048, 0.6179], ["O", 0.5249, 0.5755, 0.2036], ["Sc", 0.3785, 0.5733, 0.1029], ["O", 0.9916, 0.8245, 0.1518], ["O", 0.3168, 0.2756, 0.7739], ["O", 0.0852, 0.5849, 0.4703], ["O", 0.1238, 0.2411, 0.637], ["O", 0.2376, 0.9611, 0.8068], ["O", 0.3064, 0.6258, 0.2628], ["O", 0.2344, 0.8128, 0.9863], ["O", 0.2715, 0.4632, 0.6293], ["Al", 0.0645, 0.1316, 0.9195], ["Al", 0.2519, 0.2452, 0.3009], ["Al", 0.8371, 0.384, 0.6861], ["O", 0.9654, 0.483, 0.6893], ["Al", 0.9632, 0.8862, 0.5766], ["O", 0.7662, 0.0734, 0.6786], ["O", 0.636, 0.6722, 0.7245], ["O", 0.7157, 0.2797, 0.4233], ["O", 0.8123, 0.3141, 0.8226], ["O", 0.7616, 0.3118, 0.047], ["O", 0.0178, 0.2585, 0.0015], ["O", 0.4174, 0.2975, 0.5732], ["Al", 0.4371, 0.1443, 0.5491], ["Al", 0.4383, 0.9155, 0.6918], ["O", 0.9882, 0.0888, 0.1997], ["O", 0.1906, 0.5381, 0.08], ["Al", 0.6202, 0.5144, 0.7511], ["Al", 0.5294, 0.0636, 0.9464], ["Al", 0.3083, 0.1107, 0.7831], ["Al", 0.0011, 0.5399, 0.8392], ["Sc", 0.6926, 0.6535, 0.2115], ["Sc", 0.5869, 0.7676, 0.8912], ["O", 0.1289, 0.4269, 0.8443], ["O", 0.4673, 0.5098, 0.72]]}, "run_times": ["r²SCAN and HSE06 on the channel's crystal in our DFT code (8 atoms): 46 s on 16 vCPUs (Intel Xeon).", "melt and quench of the insulator on the channel with PET-MAD, 10 runs (250 atoms): 623 to 1,320 s each on 16 vCPUs (AMD EPYC, Intel Xeon).", "r²SCAN relaxation of the stack in our DFT code, 10 runs (250 atoms): 153 to 406 s each on 16 vCPUs (AMD EPYC, Intel Xeon).", "melt, quench and vibrations of the glass with PET-MAD, on its energy's gradient, 6 runs (125 atoms): 2,497 to 2,616 s each on 4 vCPUs (Intel Xeon).", "r²SCAN relaxation of the glass in our DFT code, 6 runs (125 atoms): 159 to 371 s each on 16 vCPUs (Intel Xeon).", "levels of the glass in our DFT code, once with HSE06 and twice with dielectric-dependent PBE0, 6 runs (125 atoms): 276 to 1,041 s each on 16 vCPUs (Intel Xeon)."]}